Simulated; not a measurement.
{"material": "amorphous Si₀.₆Al₀.₄N₁.₂ on GaN", "family": "amorphous insulators on GaN and silicon carbide", "design": {"channel": "GaN", "host": "Si", "guest": "Al", "share": 0.4, "nitrogen": 1}, "what": "one cell of amorphous Si₀.₆Al₀.₄N₁.₂", "formula": "Al24N72Si36", "method": "Quenched from the melt with the learned potential PET-MAD, which also gave the vibrations, and relaxed with its cell in r²SCAN (our DFT code). The gap with vibrations is from one snapshot, so its difference from the gap at rest is noisy. A gap is at Γ. It passes over one filled level for every 20 anions, and up to as many empty ones that are spread over fewer than ten atoms. The optical permittivity is from r²SCAN in VASP.", "check_against_measurements": {"summary": "Barriers for holes were compared with 18 photoemission values from three groups, mostly of simple oxides on GaN. A change of insulator within one group's values was 0.63 eV off, against 1.03 eV for predicting no change, but among the metal oxides alone it was hardly better than predicting no change. Barriers for electrons failed the same check (1.6 eV off, no better than no change), and oxynitrides, the interface's own dipole and the other properties are unchecked.", "properties": {"barrier for holes": {"bar": "missed, with an error in a change of 0.63 eV, where 0.5 was allowed and predicting no change gives 1.03", "least_change_taken_as_resolved": "0.65 eV"}}, "failed": {"barrier for electrons": "an error in a change of 1.63 eV, against a bar of 0.50 and 1.60 for predicting no change"}}, "known_limit": "Against 12 measured cases on GaN and SiC, ten of this method's conduction edges were within about 0.8 eV, as often high as low. MgO's was about 3 eV too low, and that of an oxide of Al and Ti 1.5 eV too high. So a change in the barrier for electrons between insulators was no better than predicting none.", "caveats": ["By our own rule, a cell is partly crystallised if its cations' strongest Bragg peak is over half a perfect crystal's. Glassy ones have 0.15 to 0.4 of it, and some lie between.", "The hybrid's gaps of these glasses can miss those of real films by about 2 eV either way. Silica's is 9.9 eV against a measured 8.9 (Afanas'ev and Stesmans, 2000), and MgO's barriers on GaN are 2.3 eV for holes and 0.1 for electrons, against a measured 1.2 and 2.8 (Supardan and colleagues, 2019)."], "quench_ps": 13.8, "partly_crystallised": false, "density_g_cm3": 2.703, "optical_permittivity_zz": 3.92, "gap_ev": {"r2scan": 2.832, "hse06": 3.663, "dielectric_dependent_pbe0": 4.449, "dielectric_dependent_pbe0_with_vibrations": 4.336}, "cations": {"Al": {"anions_around": 3.875, "median_bond_angstrom": 1.865}, "Si": {"anions_around": 3.917, "median_bond_angstrom": 1.744}}, "largest_force_left_ev_angstrom": 0.031, "structure_from_learned_potential": {"lattice_angstrom": [[11.796, 0.0, 0.0], [0.0, 11.796, 0.0], [0.0, 0.0, 11.796]], "sites_fractional": [["Si", 0.4111, 0.1703, 0.1022], ["N", 0.8672, 0.4817, 0.4753], ["Al", 0.5321, 0.467, 0.0981], ["N", 0.7335, 0.4952, 0.64], ["N", 0.8761, 0.5389, 0.8302], ["N", 0.3202, 0.753, 0.2002], ["Si", 0.1359, 0.9357, 0.5037], ["N", 0.2998, 0.5039, 0.7477], ["N", 0.6899, 0.2515, 0.3473], ["Al", 0.7095, 0.92, 0.6435], ["Si", 0.7511, 0.6728, 0.1254], ["N", 0.8508, 0.2041, 0.8708], ["Al", 0.34, 0.0658, 0.6751], ["Si", 0.2038, 0.7311, 0.4981], ["Si", 0.3051, 0.3037, 0.2968], ["Al", 0.2054, 0.9228, 0.8767], ["Al", 0.3462, 0.2613, 0.5015], ["N", 0.6161, 0.2099, 0.7789], ["N", 0.8531, 0.8465, 0.3874], ["Si", 0.1335, 0.1304, 0.6809], ["N", 0.4993, 0.5926, 0.1974], ["Al", 0.5898, 0.5082, 0.6977], ["Al", 0.7519, 0.5261, 0.9238], ["Al", 0.9623, 0.4742, 0.3504], ["Al", 0.8317, 0.7616, 0.5206], ["N", 0.5255, 0.1298, 0.17], ["N", 0.9941, 0.5597, 0.1916], ["Si", 0.7366, 0.5374, 0.4933], ["N", 0.4948, 0.7297, 0.9547], ["N", 0.002, 0.8561, 0.7792], ["N", 0.3394, 0.4466, 0.5011], ["Al", 0.114, 0.3225, 0.5059], ["N", 0.6493, 0.8437, 0.7807], ["N", 0.5066, 0.5876, 0.5923], ["Si", 0.7126, 0.3761, 0.2833], ["N", 0.2783, 0.664, 0.5959], ["N", 0.285, 0.3139, 0.8472], ["N", 0.4038, 0.1984, 0.6291], ["N", 0.5047, 0.7031, 0.3866], ["Si", 0.0125, 0.7449, 0.6834], ["Al", 0.5579, 0.2441, 0.2702], ["Si", 0.786, 0.8216, 0.27], ["Si", 0.2255, 0.4971, 0.3981], ["N", 0.8818, 0.6875, 0.6471], ["N", 0.219, 0.0851, 0.8023], ["Si", 0.1878, 0.3868, 0.7669], ["Si", 0.001, 0.6879, 0.1267], ["Si", 0.2585, 0.1857, 0.9073], ["N", 0.089, 0.799, 0.5659], ["N", 0.593, 0.3097, 0.554], ["N", 0.2181, 0.2424, 0.4068], ["N", 0.0957, 0.4568, 0.4337], ["N", 0.926, 0.366, 0.0374], ["N", 0.0761, 0.6311, 0.7459], ["Si", 0.0154, 0.5694, 0.8601], ["Al", 0.4634, 0.0192, 0.9009], ["Si", 0.123, 0.909, 0.1165], ["N", 0.0292, 0.0083, 0.4334], ["N", 0.4654, 0.4211, 0.9667], ["N", 0.2436, 0.7733, 0.8388], ["N", 0.5048, 0.879, 0.1545], ["Si", 0.3786, 0.7868, 0.8772], ["N", 0.0957, 0.7904, 0.1931], ["Si", 0.5264, 0.2632, 0.6721], ["N", 0.5008, 0.3912, 0.7528], ["Si", 0.3869, 0.4175, 0.8435], ["Al", 0.7107, 0.2184, 0.4925], ["Si", 0.1761, 0.1427, 0.1433], ["N", 0.994, 0.0991, 0.6692], ["Si", 0.8854, 0.9692, 0.46], ["Si", 0.7599, 0.1791, 0.7626], ["N", 0.1511, 0.2008, 0.0071], ["N", 0.451, 0.9873, 0.7475], ["Al", 0.2268, 0.6548, 0.7443], ["N", 0.2081, 0.0354, 0.588], ["N", 0.7822, 0.5495, 0.0731], ["N", 0.5724, 0.8534, 0.5716], ["N", 0.2309, 0.9954, 0.1493], ["N", 0.0918, 0.4382, 0.8701], ["N", 0.2206, 0.644, 0.3714], ["N", 0.4365, 0.2886, 0.3641], ["N", 0.6388, 0.4881, 0.3855], ["Si", 0.3635, 0.5494, 0.604], ["N", 0.3019, 0.2198, 0.1778], ["Al", 0.7223, 0.9505, 0.872], ["Al", 0.6075, 0.0049, 0.1406], ["Al", 0.4712, 0.7621, 0.2482], ["Si", 0.9825, 0.8309, 0.9194], ["N", 0.8563, 0.9056, 0.948], ["N", 0.146, 0.2894, 0.6607], ["N", 0.7036, 0.6767, 0.4986], ["N", 0.7015, 0.6957, 0.259], ["N", 0.2819, 0.4484, 0.2709], ["Al", 0.3495, 0.8947, 0.1123], ["Si", 0.0689, 0.1458, 0.3729], ["N", 0.8555, 0.8999, 0.5891], ["Al", 0.0604, 0.3247, 0.9748], ["N", 0.0703, 0.149, 0.2334], ["N", 0.607, 0.3699, 0.1841], ["Al", 0.9178, 0.9741, 0.7161], ["N", 0.8171, 0.2511, 0.6318], ["N", 0.0033, 0.6868, 0.9747], ["N", 0.8107, 0.0902, 0.4872], ["Al", 0.5141, 0.3999, 0.4517], ["Si", 0.5127, 0.869, 0.7016], ["N", 0.356, 0.9122, 0.9556], ["N", 0.8475, 0.4124, 0.2581], ["Al", 0.3428, 0.5881, 0.2372], ["N", 0.0851, 0.9142, 0.9834], ["N", 0.601, 0.9707, 0.9779], ["Si", 0.8906, 0.47, 0.1357], ["N", 0.7433, 0.9365, 0.1855], ["N", 0.2217, 0.8535, 0.4115], ["Si", 0.2072, 0.7695, 0.2924], ["Si", 0.7994, 0.8666, 0.0696], ["Si", 0.9158, 0.1633, 0.5632], ["Si", 0.5816, 0.7222, 0.8314], ["Si", 0.8238, 0.3088, 0.9544], ["N", 0.3897, 0.1452, 0.9656], ["Si", 0.5642, 0.7142, 0.5197], ["N", 0.7057, 0.382, 0.9397], ["Al", 0.8489, 0.3984, 0.6037], ["N", 0.872, 0.7649, 0.1519], ["N", 0.4561, 0.748, 0.7556], ["Si", 0.8013, 0.6003, 0.7241], ["Al", 0.579, 0.3292, 0.8815], ["N", 0.6937, 0.7665, 0.0328], ["N", 0.9961, 0.2325, 0.4657], ["N", 0.766, 0.0327, 0.745], ["Si", 0.5936, 0.6109, 0.3141], ["N", 0.6647, 0.6064, 0.8103], ["Si", 0.5657, 0.8303, 0.0286]]}, "structure_after_r2scan": {"lattice_angstrom": [[11.892, -0.06, 0.012], [-0.06, 11.55, 0.118], [0.012, 0.118, 11.928]], "sites_fractional": [["Si", 0.4098, 0.1709, 0.1015], ["N", 0.8622, 0.4854, 0.4689], ["Al", 0.5289, 0.4709, 0.0977], ["N", 0.7314, 0.4945, 0.6365], ["N", 0.8759, 0.5402, 0.8317], ["N", 0.3188, 0.7557, 0.2032], ["Si", 0.1373, 0.9402, 0.5053], ["N", 0.3008, 0.5057, 0.7474], ["N", 0.67, 0.2608, 0.36], ["Al", 0.7085, 0.9145, 0.642], ["Si", 0.7531, 0.6703, 0.1269], ["N", 0.8497, 0.1978, 0.8693], ["Al", 0.338, 0.068, 0.6772], ["Si", 0.2037, 0.735, 0.4977], ["Si", 0.3052, 0.3041, 0.3007], ["Al", 0.2087, 0.9228, 0.8791], ["Al", 0.3431, 0.2782, 0.5078], ["N", 0.6154, 0.2059, 0.7854], ["N", 0.8572, 0.8478, 0.3835], ["Si", 0.1329, 0.1312, 0.6848], ["N", 0.4974, 0.5949, 0.1997], ["Al", 0.5881, 0.5107, 0.6935], ["Al", 0.7529, 0.5265, 0.9245], ["Al", 0.9575, 0.4705, 0.347], ["Al", 0.8334, 0.7599, 0.5169], ["N", 0.5244, 0.1282, 0.1664], ["N", 0.9905, 0.5542, 0.19], ["Si", 0.7346, 0.5419, 0.491], ["N", 0.4958, 0.7255, 0.9551], ["N", 0.9954, 0.8513, 0.7764], ["N", 0.308, 0.4467, 0.5107], ["Al", 0.1173, 0.3324, 0.514], ["N", 0.6468, 0.8422, 0.7794], ["N", 0.5016, 0.5896, 0.5909], ["Si", 0.71, 0.3789, 0.2801], ["N", 0.2805, 0.6727, 0.5963], ["N", 0.2859, 0.3153, 0.8507], ["N", 0.3998, 0.2053, 0.6324], ["N", 0.5065, 0.7073, 0.3849], ["Si", 0.0119, 0.7423, 0.6805], ["Al", 0.5508, 0.2419, 0.2641], ["Si", 0.7913, 0.8228, 0.2666], ["Si", 0.2176, 0.4996, 0.3997], ["N", 0.8843, 0.681, 0.6413], ["N", 0.2181, 0.0844, 0.8061], ["Si", 0.1889, 0.3891, 0.7708], ["Si", 0.0016, 0.6852, 0.1239], ["Si", 0.258, 0.1844, 0.9106], ["N", 0.0895, 0.8004, 0.5652], ["N", 0.6024, 0.2921, 0.5646], ["N", 0.2171, 0.2422, 0.4109], ["N", 0.0871, 0.4598, 0.4287], ["N", 0.9253, 0.3599, 0.0359], ["N", 0.0775, 0.6286, 0.7442], ["Si", 0.0157, 0.5691, 0.8601], ["Al", 0.4648, 0.0205, 0.9001], ["Si", 0.1218, 0.9099, 0.1122], ["N", 0.0334, 0.0142, 0.4355], ["N", 0.4686, 0.4241, 0.9648], ["N", 0.2443, 0.7715, 0.841], ["N", 0.5053, 0.8788, 0.1505], ["Si", 0.3787, 0.7833, 0.8789], ["N", 0.0956, 0.7887, 0.191], ["Si", 0.5258, 0.2586, 0.6786], ["N", 0.5023, 0.3909, 0.7536], ["Si", 0.389, 0.4189, 0.8429], ["Al", 0.7162, 0.2078, 0.4981], ["Si", 0.1784, 0.1453, 0.1473], ["N", 0.9951, 0.0973, 0.67], ["Si", 0.8916, 0.9702, 0.4575], ["Si", 0.7591, 0.1774, 0.7619], ["N", 0.1537, 0.2009, 0.0111], ["N", 0.4491, 0.9886, 0.7487], ["Al", 0.2272, 0.6579, 0.7419], ["N", 0.2075, 0.0363, 0.5938], ["N", 0.7819, 0.5457, 0.0735], ["N", 0.5694, 0.8568, 0.5732], ["N", 0.2299, 0.9961, 0.1467], ["N", 0.0932, 0.4382, 0.8734], ["N", 0.2187, 0.6486, 0.375], ["N", 0.4353, 0.2888, 0.3675], ["N", 0.6424, 0.4894, 0.3832], ["Si", 0.3582, 0.5506, 0.6008], ["N", 0.306, 0.2223, 0.1807], ["Al", 0.7212, 0.9495, 0.8683], ["Al", 0.6101, 0.0049, 0.1346], ["Al", 0.4679, 0.7658, 0.25], ["Si", 0.9812, 0.8309, 0.9164], ["N", 0.8554, 0.9055, 0.9438], ["N", 0.1453, 0.2916, 0.667], ["N", 0.7004, 0.6824, 0.499], ["N", 0.7063, 0.6935, 0.2595], ["N", 0.2792, 0.4508, 0.2756], ["Al", 0.3489, 0.895, 0.1099], ["Si", 0.0795, 0.1578, 0.3789], ["N", 0.8536, 0.8993, 0.585], ["Al", 0.063, 0.3247, 0.9805], ["N", 0.0776, 0.1588, 0.2396], ["N", 0.6052, 0.371, 0.1834], ["Al", 0.9147, 0.971, 0.7127], ["N", 0.8197, 0.2491, 0.6326], ["N", 0.0036, 0.6847, 0.9737], ["N", 0.8203, 0.0945, 0.4801], ["Al", 0.5578, 0.3575, 0.4365], ["Si", 0.5106, 0.8695, 0.7024], ["N", 0.357, 0.9099, 0.9558], ["N", 0.8459, 0.4004, 0.2558], ["Al", 0.3424, 0.5902, 0.2407], ["N", 0.0852, 0.9137, 0.98], ["N", 0.6021, 0.9705, 0.9744], ["Si", 0.8888, 0.4624, 0.1341], ["N", 0.7466, 0.94, 0.1804], ["N", 0.2206, 0.8606, 0.4104], ["Si", 0.2054, 0.7745, 0.293], ["Si", 0.7998, 0.8683, 0.0662], ["Si", 0.9211, 0.1653, 0.5644], ["Si", 0.5796, 0.7182, 0.8315], ["Si", 0.8259, 0.3046, 0.9503], ["N", 0.3883, 0.1438, 0.9677], ["Si", 0.5611, 0.7166, 0.5187], ["N", 0.7086, 0.378, 0.9401], ["Al", 0.8458, 0.3984, 0.5956], ["N", 0.8737, 0.7655, 0.149], ["N", 0.4543, 0.7453, 0.7586], ["Si", 0.8018, 0.5966, 0.7227], ["Al", 0.5812, 0.3304, 0.8816], ["N", 0.6941, 0.7647, 0.0339], ["N", 0.0015, 0.2397, 0.4714], ["N", 0.765, 0.03, 0.7393], ["Si", 0.5927, 0.6135, 0.3133], ["N", 0.6651, 0.6032, 0.8079], ["Si", 0.5663, 0.8267, 0.0283]]}, "run_times": ["r²SCAN and HSE06 on the channel's crystal in our DFT code (4 atoms): 11 s on 16 vCPUs (Intel Xeon).", "melt, quench and vibrations of the glass with PET-MAD, 6 runs (132 atoms): 2,128 to 2,859 s each on 4 vCPUs (AMD EPYC).", "r²SCAN relaxation of the glass in our DFT code, 6 runs (132 atoms): 145 to 733 s each on 16 vCPUs (AMD EPYC, Intel Xeon).", "levels of the glass in our DFT code, once with HSE06 and twice with dielectric-dependent PBE0, 6 runs (132 atoms): 149 to 618 s each on 16 vCPUs (AMD EPYC, Intel Xeon).", "melt and quench of the insulator on the channel with PET-MAD, 10 runs (317 atoms): 1,336 to 2,366 s each on 16 vCPUs (AMD EPYC, Intel Xeon).", "r²SCAN relaxation of the stack in our DFT code, 10 runs (407 atoms): 344 to 482 s each on 16 vCPUs (AMD EPYC, Intel Xeon)."]}